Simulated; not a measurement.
{"formula": "GaS", "space_group": "P6_3/mmc", "property": "phonon-limited carrier mobility", "of": {"carriers": "holes"}, "method": {"name": "Iterated Boltzmann equation with all phonons and electron–phonon matrix elements in PBEsol at the structure given, dipoles and quadrupoles included, on bands that our own script fitted to HSE06's, without spin–orbit coupling", "program": "ABINIT 10.8.3, and our DFT code for HSE06's bands", "known_error": "It leaves out defects, dopants and two-phonon scattering, and in our tests on ten mobilities it gave 0.7 to 3.2 times the measured value, and typically 1.7 times. None of those ten was across layers, where GaSe's electrons got 5 to 6.5 times their measured mobility."}, "notes": ["The conductivity mass is the harmonic mean over three axes.", "Values without an axis are means over directions.", "The phonon that bends the layers is hard to interpolate, and our own script may have corrected it, which moved that phonon by 15 to 27% in two tests.", "The acoustic phonons' share is that of the resistivity's mean over directions, on the coarser mesh of wavevectors.", "The remaining notes are on the crystal's structure and ground state.", "The gap in r²SCAN+rVV10 is typically 20 to 30% too narrow, by our tests."], "caution": "Some of these results are doubtful; see the notes after them.", "structure": {"cell": {"a": 3.579, "c": 15.565}, "sites": [["Ga", "4f", "1/3", "2/3", 0.1717], ["S", "4f", "1/3", "2/3", 0.6029]], "relaxed_in": "r²SCAN+rVV10", "starting_structure": "a measured one from the Crystallography Open Database"}, "values": {"drift_mobility_300K_cm2_per_V_s": 62, "drift_mobility_by_axis_300K_cm2_per_V_s": {"a": 20, "c": 140}, "weighted_mobility_300K_cm2_per_V_s": 75, "diffusion_coefficient_300K_cm2_per_s": 1.6, "momentum_relaxation_time_300K_fs": 20, "acoustic_branches_share_of_resistance_to_nearest_5_percent": 5, "conductivity_mass_300K_in_electron_masses": 0.56, "conductivity_mass_by_axis_300K_in_electron_masses": {"a": 2.5, "c": 0.22}, "density_of_states_mass_of_all_valleys_300K_in_electron_masses": 1.1, "effective_density_of_states_300K_1e19_per_cm3": 3.1, "modelled_seebeck_coefficient_at_1e18_per_cm3_300K_microvolt_per_K": 450, "modelled_highest_power_factor_300K_microwatt_per_cm_K2": 7.2, "electronic_permittivity": 5.9, "static_permittivity": 8.1, "highest_phonon_energy_meV": 45}, "measured": ["The measured static permittivity is 8.63, a mean over directions (quoted by Petousis et al., Scientific Data, 2017).", "The measured static permittivity is 10.6, in the basal plane, at 295 K, from a fit to far-infrared transmission, on a single crystal (Kuroda and Nishina, Physical Review B, 1979).", "The measured electronic permittivity is 7.2, in the basal plane, at 295 K, by far-infrared transmission, on a single crystal (Kuroda and Nishina, Physical Review B, 1979).", "A static permittivity can change greatly with temperature where a phonon is soft."], "ground_state": {"method": "r²SCAN+rVV10", "program": "our DFT code", "energy_above_hull_meV_per_atom": 0, "magnetic_order": "none"}, "notes_on_the_results": {"notes": ["The holes lie in one valley at Γ.", "The permittivities are PBEsol's, with its gap widened by 0.81 eV, as much as HSE06 widens it between PBEsol's edges. 1/ε∞ − 1/ε₀, together with the polar phonons' energy, sets how strongly those of long wavelength scatter. At shorter wavelengths the scattering keeps more of PBEsol's own screening.", "The Seebeck coefficient and the power factor are from a model with these carriers alone, in which the conductivity is a power of the energy, fitted to the Boltzmann equation's solution. The power factor is the highest within the doping that the model covers, at about 3 × 10¹⁹ per cm³. The model leaves out scattering by dopants, screening by their carriers, and phonon drag. In our tests on 19 samples of seven crystals, within the doping that it covers, it gave 0.3 to 1.4 times the measured Seebeck coefficients, and typically 0.8 times. It gave 1.2 to 6 times four measured power factors. With a third as many wavevectors the power factor is 22% higher.", "With PBEsol's own bands (conductivity mass 0.52 mₑ) and electronic permittivity (6.5), the mobility would be about 1.2 times as high. With a third as many wavevectors for the carriers, the mobility is 17% higher, so a finer mesh would probably lower it further. That is for the mean. The coarser mesh gives 21 in the basal plane and 170 along c."]}, "run_times": {"this_property": ["ABINIT, PBEsol search for band valleys with its ground state (8 atoms): 7.5 min on 32 vCPUs (Intel Xeon).", "ABINIT, PBEsol DFPT electron–phonon coupling with its ground state and iterative Boltzmann mobilities (8 atoms, 50-point q-mesh, k-meshes up to 38×38×18 near the band edge): 65 min on 60 vCPUs (AMD EPYC)."]}}